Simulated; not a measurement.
{"formula": "MgHgSe2", "space_group": "P-4m2", "property": "lattice thermal conductivity", "of": {"temperature_K": 300}, "method": {"name": "the phonons' Boltzmann equation with three-phonon, four-phonon and isotope scattering, and wave-like tunnelling between branches, on forces from r²SCAN+rVV10", "program": "The DFT code, phono3py 4.13 and FourPhonon 1.3, with our own scripts for the force constants", "known_error": "In our test of r²SCAN near 300 K on 7 crystals with such strongly damped phonons, it was typically a factor of 1.4 from the measured value, and mostly too low."}, "notes": ["Mg and Hg are ordered here on sites with like surroundings, over which a real sample may mix them at random. The conductivity is the ordered model's. Scattering by disorder is left out, so the disordered alloy's may be several times lower, above all where it mixes unlike masses.", "The conductivity is a mean over directions, for the perfect lattice as it is at 0 K, whether or not that survives to this temperature.", "The force constants were fitted to the forces in 128 randomly displaced supercells, with Born charges found by perturbation theory with r²SCAN.", "The strongest bonds set the cubic forces' share, which says little of a loosely held atom.", "The carriers' medians are weighted by the heat that each mode carries, and that of the free path needn't be the product of the other two. These medians follow whichever modes still carry the heat, so more scattering can raise them.", "Branches are counted from the lowest at each wavevector.", "The phonons' mesh has 3,757 wavevectors, and a listed mode's share of the heat is that of all its equivalent wavevectors together. The modes nearest Γ also stand for the longer waves that the mesh misses, so their shares, and those of the lowest frequencies, depend on the mesh. The four-phonon rates are sampled at random, so the lifetime and share of a mode that is scattered mostly that way can be far off.", "Tunnelling between branches is in the conductivity, and is left out of the shares of the heat and of the medians.", "Wavevectors q are in the reciprocal axes of the conventional cell.", "The values leave out spin–orbit coupling.", "The remaining notes are on the crystal's structure and ground state.", "Without spin–orbit coupling, a narrow gap in r²SCAN+rVV10 of a compound of Sb, Te, Hg or Tl can be too wide as well as too narrow."], "caution": "Some of these results are doubtful; see the notes after them.", "structure": {"cell": {"a": 4.298, "c": 5.941}, "sites": [["Mg", "1a", 0, 0, 0], ["Hg", "1c", 0.5, 0.5, 0.5], ["Se", "2g", 0, 0.5, 0.2355]], "relaxed_in": "r²SCAN+rVV10", "starting_structure": "a guess, made by putting other elements into a structure that a learned potential had relaxed, and scaling its cell"}, "values": {"conductivity_W_per_m_K": 1.2, "conductivity_by_axis_W_per_m_K": {"a": 1.4, "b": 1.4, "c": 0.85}, "isotopically_pure_conductivity_W_per_m_K": 1.3, "conductivity_in_100_nm_grains_W_per_m_K": 1.0, "conductivity_by_axis_within_one_100_nm_grain_W_per_m_K": {"a": 1.2, "b": 1.2, "c": 0.55}, "frequency_below_which_heat_is_carried_in_100_nm_grains_cm-1": {"50%": 57, "90%": 103}, "percent_of_heat_by_the_lowest_three_branches_in_100_nm_grains": 40, "lattice_thermal_diffusivity_mm2_per_s": 0.87, "isochoric_heat_capacity_MJ_per_m3_K": 1.43, "heat_carriers": {"median_free_path_nm": 6.8, "median_speed_km_per_s": 1.9, "median_lifetime_ps": 3.3, "percent_of_heat_capacity_that_carries_half_the_heat": 3.5}, "frequency_below_which_heat_is_carried_cm-1": {"50%": 47, "90%": 95}, "percent_of_heat_by_frequency_cm-1": {"0 to 20": 28, "20 to 40": 18, "40 to 60": 15, "60 to 80": 21, "80 to 100": 9, "100 to 120": 5, "over 120": 4}, "percent_of_heat_by_branch": {"1": 14, "2": 23, "3": 12, "4": 25, "5": 22, "6": 0, "7 to 12": 3}, "modes_that_carry_the_most_heat": [{"branch": 2, "at": "q = (1/17, 0, 0)", "equivalent_wavevectors": 4, "frequency_cm-1": 9, "speed_km_per_s": 2.0, "lifetime_ps": 130, "percent_of_heat": 3.4}, {"branch": 1, "at": "q = (1/17, 0, 1/13)", "equivalent_wavevectors": 8, "frequency_cm-1": 7, "speed_km_per_s": 1.4, "lifetime_ps": 130, "percent_of_heat": 2.9}, {"branch": 3, "at": "q = (0, 0, 1/13)", "equivalent_wavevectors": 2, "frequency_cm-1": 14, "speed_km_per_s": 3.1, "lifetime_ps": 82, "percent_of_heat": 2.5}, {"branch": 2, "at": "q = (1/17, 0, 1/13)", "equivalent_wavevectors": 8, "frequency_cm-1": 9, "speed_km_per_s": 1.4, "lifetime_ps": 100, "percent_of_heat": 2.1}, {"branch": 1, "at": "q = (1/17, 0, 0)", "equivalent_wavevectors": 4, "frequency_cm-1": 5, "speed_km_per_s": 1.1, "lifetime_ps": 220, "percent_of_heat": 1.9}, {"branch": 3, "at": "q = (1/17, 0, 0)", "equivalent_wavevectors": 4, "frequency_cm-1": 16, "speed_km_per_s": 3.1, "lifetime_ps": 25, "percent_of_heat": 1.7}, {"branch": 2, "at": "q = (1/17, 1/17, 0)", "equivalent_wavevectors": 4, "frequency_cm-1": 11, "speed_km_per_s": 1.6, "lifetime_ps": 100, "percent_of_heat": 1.4}, {"branch": 1, "at": "q = (0, 0, 1/13)", "equivalent_wavevectors": 2, "frequency_cm-1": 8, "speed_km_per_s": 1.6, "lifetime_ps": 160, "percent_of_heat": 1.4}], "heat_capacity_weighted_anharmonic_linewidth_percent_of_frequency": 6.6, "cubic_forces_at_classical_thermal_displacements_percent_of_harmonic": 25, "four_phonon_percent_of_heat_carrying_phonons_scattering": 37, "tunnelling_percent_of_conductivity": 8}, "ground_state": {"method": "r²SCAN+rVV10", "program": "dft", "energy_above_hull_meV_per_atom": 37, "magnetic_order": "none"}, "notes_on_the_results": {"notes": ["The conductivity would be 69% higher without four-phonon scattering, and 1% lower in the relaxation-time approximation.", "Our own correction for the longest sound waves, which phono3py's mesh samples poorly, gives 8% of the conductivity.", "The grains' walls are taken to scatter every phonon. The conductivity in grains includes 0.10 W/(m K) of tunnelling, which was calculated again with the walls' scattering added to the modes' widths. The values by axis within one grain include tunnelling.", "Tunnelling isn't calculated again for the mean values without four-phonon scattering and with one isotope of each element, but is held at 0.10 W/(m K).", "By the fitted force constants, the lowest optical mode at Γ is 34 cm⁻¹, moving the atoms mostly perpendicular to c, with 51% of its kinetic energy on Se, 32% on Hg and 17% on Mg; and the lowest mode of the waves that double the cell, at M, is 10 cm⁻¹, moving the atoms mostly along c, with 85% of its kinetic energy on Hg and 15% on Se. Under 40 cm⁻¹ the fit can be off by tens of cm⁻¹, and can hide a weak instability. A mode can be low because its atoms are heavy, so these shares needn't show which atom is held most loosely.", "At 300 K its phonons are strongly damped. Heat then also shifts their frequencies, which is left out, and can change the value by a third or more.", "A separate calculation of its harmonic spectrum, by frozen waves, found no imaginary mode at its own wavevectors."]}, "run_times": {"this_property": ["Drawing of randomly displaced supercells: 1 s on 4 vCPUs (AMD EPYC).", "r²SCAN+rVV10 single point, 62 runs: from 6 s (24 atoms, 12 k-points) to 28 s (32 atoms, 3×3×3 k-mesh) on 16 vCPUs, summing to 11 min.", "r²SCAN+rVV10 single point, 70 runs: from 6 s (16 atoms, 2×2×2 k-mesh) to 19 s (28 atoms, 2×2×2 k-mesh) on 4 vCPUs (AMD EPYC), summing to 13 min.", "r²SCAN DFPT permittivity and Born charges with their ground state (4 atoms, 192 k-points, 800-point k-mesh for the density and further k-points of its own for the field's response): 47 s on 4 vCPUs (AMD EPYC).", "phono3py and FourPhonon, phonon Boltzmann transport with three-phonon scattering and randomly sampled four-phonon processes, after a fit of force constants to given forces (4 atoms, 3,757 three-phonon q-points): 3.1 min on 16 vCPUs (AMD EPYC).", "Together these used 4.7 vCPU-hours."]}}